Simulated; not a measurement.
{"formula": "Sc5CoRh2", "space_group": "Pbam", "property": "Bader charges", "method": {"name": "r²SCAN, with Bader's analysis of the density", "program": "our DFT code", "known_error": "In our tests on over 100 crystals, our DFT code's and VASP's mean charges of an element differed by 0.01 e in the median, and by about 0.3 e at most, in perchlorates, where our DFT code's match a calculation with all the electrons."}, "notes": ["Sites are numbered by element in the order of the structure's list, and are given only where an element's atoms differ by 0.05 e or more.", "A Bader charge is not an oxidation state: in a salt it's usually smaller, and in an alloy it also counts how the atoms share the space.", "Our own script averages the atoms' charges, and gives any maximum of the density on a bond between two like atoms of a non-metal or metalloid to those atoms.", "The remaining notes are on the crystal's structure and ground state.", "r²SCAN puts the magnetic metals Cr, Fe and Co too low in energy beside many of their compounds, so one that has been made can seem unstable, most of all where that element is among its competing phases.", "r²SCAN can give a metal moments that are too large, or that the real one lacks, and can choose the wrong order."], "caution": "Some of these results are doubtful; see the notes after them.", "structure": {"cell": {"a": 5.786, "b": 11.095, "c": 4.493}, "sites": [["Sc", "2a", 0, 0, 0], ["Sc", "4g", 0.1518, 0.2833, 0], ["Sc", "4h", 0.1678, 0.612, 0.5], ["Co", "2c", 0, 0.5, 0], ["Rh", "4h", 0.1644, 0.8798, 0.5]], "relaxed_in": "r²SCAN", "starting_structure": "a calculated one from the Alexandria database"}, "values": {"mean_charges_e": null}, "ground_state": {"method": "r²SCAN", "program": "our DFT code", "energy_above_hull_meV_per_atom": 38, "magnetic_order": "antiferromagnetic", "kind_of_order_is_decided_in_this_method": false}, "notes_on_the_results": {"notes": ["A run for this analysis departs from the ground state's: a moment differs by 1.00 μB. So one of the two isn't converged, or they are in different states. For that reason its figures, which follow, don't count as the crystal's values.", "Bader charges, in e, as each element's mean: Sc +1.37, Co −2.16 and Rh −2.34.", "Where an element's atoms differ, their charges by site are: Sc1 +1.45, Sc2 +1.25 and Sc3 +1.44.", "The atoms' regions have mean volumes, in Å³, of: Sc 12.0, Co 25.4 and Rh 29.4.", "The remaining notes are on the crystal's structure and ground state.", "The magnetic order is undecided, since the lowest states are too close to rank with confidence."]}, "run_times": {"this_property": ["Our DFT code, r²SCAN single point with Bader charges, 2 runs (32 atoms, 144 k-points, spin-polarised): 3.1 to 9.1 min each on 16 vCPUs (AMD EPYC)."]}}